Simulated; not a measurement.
{"material": "amorphous SiO₂/largely crystalline HfO₂ with an oxide layer of 50% Ga and 50% Ta", "family": "dipole layers between amorphous silica and largely crystalline hafnia", "design": {"dopant": "Ta", "codopant": "Ga", "share": 50}, "added_cations_1e14_per_cm2": {"Ga": 3.63, "Ta": 3.63}, "method": "Learned potentials made this structure. NEP89 quenched the two films, and PET-MAD relaxed them, and then, with every mass set to 25 u, melted the middle of the stack at 5000 K, held it at 3200 K for 4.5 ps, cooled it to 1400 K in 9 ps and then to 100 K, and relaxed it. r²SCAN at 500 eV (PAW, Γ point, dipole correction) then relaxed it for up to 12 steps, towards 0.12 eV/Å. Atoms tagged 0 stayed where the potentials put them, and those tagged 2 moved as one body. The undoped stacks' and crystalline oxides' values were calculated beforehand in the DFT code, with the same PAW files. A threshold shift is the vacuum step of a blank, which is the same stack with a layer of HfO₂, less this stack's.", "check_against_measurements": "This method missed its check: for six elements, differences between mean shifts were 0.32 V off, where 0.25 was allowed and predicting no change gives 0.44. That supports a large change's direction, and not its size. The other quantities are unchecked. No measured shift was compared for Ga.", "limits": "There is no silicon channel, gate metal or fixed charge, and the layer was put at the interface by hand. The potentials have no explicit long-range electrostatics. PET-MAD's energies favour large dipoles more than r²SCAN's do, so it probably exaggerates differences between layers. The slab's free faces can set its gap. The melt's height is fixed by an assumed volume for each oxide, which the added thickness mostly repeats.", "note": "This is one small glass. Its step scatters from glass to glass by 0.6 to 1.2 V, depending on the layer, so only the mean of many is a prediction. A state's shares are as the DFT code divides it among the atoms, and another division would give other shares.", "zero_of_the_shifts": "The blank only adds HfO₂ to HfO₂, which should shift nothing, yet its vacuum step lies 0.26 ± 0.05 V from that of the stack with no layer, for an unknown cause. So the zero of these shifts is unsure by about that much, and those from the blank were mostly more negative than the measured ones.", "threshold_shift_of_all_cells_V": {"mean": 0.022, "standard_error": 0.058, "cells": 127, "mean_from_the_stack_with_no_layer": 0.29}, "r2SCAN": {"vacuum_step_hafnia_less_silica_eV": -1.298, "slab_gap_eV": 4.074, "highest_filled_state_shares": {"Si": 0.0, "O": 0.94, "Hf": 0.05, "Ga": 0.0, "Ta": 0.01}, "lowest_empty_state_shares": {"Si": 0.01, "O": 0.39, "Hf": 0.07, "Ga": 0.05, "Ta": 0.49}, "threshold_shift_V": -0.228, "largest_force_left_eV_per_angstrom": 0.078, "dopants": {"Ga": {"effective_coordination_number": 4.14, "oxygen_bond_angstrom": 1.86, "share_of_its_oxygens_on_Si": 0.31, "share_of_its_oxygens_on_Hf": 0.56}, "Ta": {"effective_coordination_number": 4.89, "oxygen_bond_angstrom": 1.931, "share_of_its_oxygens_on_Si": 0.25, "share_of_its_oxygens_on_Hf": 0.31}}, "Si_O_Si_bridges": 43, "oxygens_on_one_Si": 10, "O_O_bonds": 0}, "structure_from_the_learned_potentials": {"cell_angstrom": [10.5, 10.5, 29.0], "elements": "Si Si O O Si O Si O Si Si O O O O O O Si O O Si O O Si O O O O O Si O O O O Si O O Si Si O O Si O Si Si O O Si Si O O O O O O Si O O O O O O O Si O O Si O Si Si O O Si O O O Hf Hf O Hf Hf O Hf Hf O O O O O O Hf O O O O O O O O O Hf Hf O O O Hf Hf O O O Hf O O O O Hf O Hf O O Hf Hf O Hf Hf Hf Hf O O O O O Hf O Hf O O O O O Hf O O O Hf O Ga O Ga O O O O O O O Ta O O O O Ta O Ta Ta Ga O Ga O", "tags": "101011110001111000100001101100000001100111100011101010011100011000010001112212221112122122111221222121121112122221211122121121211122221121211122111111111111111111111111", "positions_angstrom": [[8.688, 2.949, 11.248], [3.743, 7.962, 6.181], [10.473, 5.948, 13.026], [6.683, 7.696, 8.076], [8.025, 2.459, 15.354], [1.265, 7.914, 9.463], [6.52, 6.811, 12.16], [2.71, 5.612, 9.254], [7.82, 4.75, 7.234], [2.595, 2.684, 7.511], [5.491, 1.182, 6.348], [8.565, 2.853, 16.868], [1.649, 0.005, 15.238], [5.612, 8.082, 12.572], [5.578, 9.911, 10.707], [7.615, 5.301, 8.753], [2.109, 6.927, 8.491], [10.08, 1.79, 8.347], [6.25, 6.593, 10.559], [6.416, 6.373, 8.961], [4.412, 10.348, 8.31], [3.906, 3.559, 7.83], [4.159, 0.345, 6.773], [8.113, 6.998, 12.375], [7.651, 6.323, 15.425], [9.396, 4.462, 7.071], [2.323, 5.832, 16.166], [4.535, 1.654, 10.554], [6.806, 7.455, 6.464], [1.114, 6.364, 7.359], [6.284, 1.548, 8.844], [2.072, 2.208, 8.947], [2.573, 7.153, 5.329], [4.028, 4.717, 8.951], [5.128, 5.672, 8.298], [7.007, 2.866, 11.086], [10.136, 8.056, 9.647], [6.64, 1.864, 7.278], [7.368, 5.939, 6.209], [7.211, 9.287, 16.218], [10.131, 0.164, 11.466], [9.302, 1.815, 14.602], [9.322, 6.005, 11.901], [9.496, 8.738, 6.536], [3.752, 9.564, 5.881], [1.523, 3.654, 6.837], [5.236, 9.632, 12.308], [0.56, 2.065, 9.574], [4.699, 4.189, 10.318], [0.493, 5.216, 5.141], [10.44, 7.817, 15.102], [6.892, 3.44, 7.001], [0.368, 10.176, 12.842], [9.544, 8.254, 8.098], [1.056, 6.641, 5.767], [9.721, 6.678, 10.438], [9.692, 9.342, 10.582], [0.81, 0.843, 10.586], [3.296, 7.754, 7.746], [2.926, 1.389, 6.62], [8.011, 1.134, 6.881], [8.995, 1.349, 11.706], [5.363, 2.946, 11.122], [10.473, 7.84, 5.584], [5.292, 7.533, 5.849], [9.605, 1.288, 6.853], [10.063, 10.273, 6.471], [5.199, 0.541, 9.581], [0.107, 3.94, 6.133], [7.954, 8.522, 5.994], [10.096, 2.412, 5.745], [6.645, 5.238, 14.738], [8.852, 5.214, 17.805], [0.559, 2.473, 20.174], [1.912, 4.147, 22.042], [8.632, 0.646, 23.424], [7.022, 2.143, 18.318], [4.63, 7.652, 21.848], [3.385, 0.648, 23.433], [6.046, 2.398, 22.323], [10.346, 5.388, 15.611], [9.24, 6.939, 16.403], [1.753, 2.288, 18.291], [9.882, 4.15, 21.838], [5.635, 0.596, 18.155], [9.881, 0.649, 21.841], [4.681, 2.401, 23.8], [6.15, 4.097, 18.302], [4.631, 0.652, 21.846], [0.798, 5.898, 22.323], [5.766, 5.805, 20.228], [10.494, 9.389, 20.131], [8.086, 0.297, 18.743], [9.88, 7.649, 21.838], [1.911, 7.65, 22.043], [6.78, 1.534, 15.863], [9.929, 2.401, 23.798], [7.489, 9.399, 23.847], [7.488, 5.894, 23.852], [6.808, 9.322, 18.125], [6.046, 9.398, 22.325], [2.986, 8.041, 17.833], [5.73, 7.518, 18.254], [2.238, 2.398, 23.859], [9.826, 7.546, 19.703], [9.77, 0.796, 19.707], [3.302, 6.005, 19.666], [2.239, 9.399, 23.858], [0.31, 7.231, 17.919], [3.383, 7.648, 23.435], [7.16, 0.648, 22.032], [4.631, 4.156, 21.848], [1.911, 0.648, 22.045], [0.987, 2.727, 16.297], [0.798, 2.398, 22.327], [5.802, 2.346, 20.119], [7.049, 5.953, 18.658], [3.325, 4.146, 17.935], [9.93, 9.394, 23.798], [8.634, 7.645, 23.424], [9.724, 4.307, 19.759], [7.487, 2.396, 23.846], [4.312, 0.587, 19.722], [4.309, 7.806, 19.748], [0.797, 9.397, 22.326], [1.937, 6.045, 18.179], [7.161, 4.148, 22.033], [4.525, 9.826, 15.9], [8.538, 2.679, 19.575], [2.909, 0.538, 17.82], [7.157, 7.646, 22.04], [3.383, 4.148, 23.434], [9.93, 5.896, 23.795], [8.634, 4.146, 23.422], [0.701, 4.234, 18.283], [7.433, 3.792, 14.629], [4.68, 5.899, 23.81], [5.851, 9.354, 20.143], [2.238, 5.899, 23.854], [4.532, 4.091, 19.662], [0.599, 5.973, 20.166], [8.45, 5.928, 20.153], [4.682, 9.401, 23.804], [6.044, 5.896, 22.331], [2.474, 8.211, 15.063], [3.785, 4.652, 16.212], [2.469, 5.062, 13.661], [10.101, 3.952, 16.72], [6.137, 5.627, 13.219], [3.602, 9.83, 12.648], [3.264, 2.363, 19.745], [8.751, 4.462, 11.872], [3.273, 9.446, 20.064], [1.685, 7.697, 12.838], [1.642, 2.182, 13.439], [3.089, 3.328, 13.59], [3.643, 3.047, 15.294], [10.079, 3.155, 10.319], [8.305, 7.811, 18.287], [5.39, 5.238, 15.744], [1.995, 9.358, 13.514], [0.355, 0.923, 18.139], [2.9, 9.524, 16.606], [1.181, 6.508, 14.425], [6.204, 10.387, 15.182], [6.034, 0.026, 13.382], [0.61, 1.577, 14.904], [4.698, 3.081, 12.61]]}, "structure_after_r2SCAN": {"cell_angstrom": [10.5, 10.5, 29.0], "elements": "Si Si O O Si O Si O Si Si O O O O O O Si O O Si O O Si O O O O O Si O O O O Si O O Si Si O O Si O Si Si O O Si Si O O O O O O Si O O O O O O O Si O O Si O Si Si O O Si O O O Hf Hf O Hf Hf O Hf Hf O O O O O O Hf O O O O O O O O O Hf Hf O O O Hf Hf O O O Hf O O O O Hf O Hf O O Hf Hf O Hf Hf Hf Hf O O O O O Hf O Hf O O O O O Hf O O O Hf O Ga O Ga O O O O O O O Ta O O O O Ta O Ta Ta Ga O Ga O", "tags": "101011110001111000100001101100000001100111100011101010011100011000010001112212221112122122111221222121121112122221211122121121211122221121211122111111111111111111111111", "positions_angstrom": [[8.716, 2.948, 11.18], [3.743, 7.962, 6.181], [10.602, 5.94, 12.787], [6.683, 7.696, 8.076], [8.113, 2.604, 15.116], [1.274, 7.928, 9.453], [6.588, 6.906, 12.105], [2.71, 5.611, 9.256], [7.82, 4.75, 7.234], [2.595, 2.684, 7.511], [5.491, 1.182, 6.348], [8.676, 2.99, 16.616], [1.722, 0.11, 15.054], [5.753, 8.205, 12.567], [5.646, 9.888, 10.609], [7.615, 5.301, 8.753], [2.109, 6.927, 8.491], [10.08, 1.79, 8.347], [6.25, 6.659, 10.536], [6.416, 6.373, 8.961], [4.412, 10.348, 8.31], [3.906, 3.559, 7.83], [4.159, 0.345, 6.773], [8.194, 7.01, 12.301], [7.663, 6.473, 15.303], [9.396, 4.462, 7.071], [2.358, 5.96, 15.893], [4.563, 1.637, 10.56], [6.806, 7.455, 6.464], [1.114, 6.364, 7.359], [6.284, 1.548, 8.844], [2.072, 2.208, 8.947], [2.573, 7.153, 5.329], [4.028, 4.717, 8.951], [5.128, 5.672, 8.298], [7.052, 2.882, 10.975], [10.143, 8.042, 9.615], [6.64, 1.864, 7.278], [7.368, 5.939, 6.209], [7.38, 9.459, 15.905], [10.1, 0.142, 11.396], [9.366, 1.96, 14.333], [9.359, 5.985, 11.777], [9.496, 8.738, 6.536], [3.752, 9.564, 5.881], [1.523, 3.654, 6.837], [5.294, 9.709, 12.205], [0.576, 2.043, 9.562], [4.699, 4.169, 10.303], [0.493, 5.216, 5.141], [10.522, 7.955, 14.758], [6.892, 3.44, 7.001], [0.325, 10.232, 12.792], [9.544, 8.254, 8.098], [1.056, 6.641, 5.767], [9.71, 6.629, 10.304], [9.665, 9.296, 10.566], [0.799, 0.773, 10.509], [3.296, 7.754, 7.746], [2.926, 1.389, 6.62], [8.011, 1.134, 6.881], [8.97, 1.332, 11.584], [5.421, 2.939, 11.08], [10.473, 7.84, 5.584], [5.292, 7.533, 5.849], [9.605, 1.288, 6.853], [10.063, 10.273, 6.471], [5.21, 0.541, 9.557], [0.107, 3.94, 6.133], [7.954, 8.522, 5.994], [10.096, 2.412, 5.745], [6.694, 5.363, 14.609], [8.962, 5.384, 17.516], [0.676, 2.646, 19.837], [2.015, 4.337, 21.705], [8.734, 0.836, 23.087], [7.121, 2.307, 18.034], [4.733, 7.842, 21.512], [3.488, 0.838, 23.097], [6.149, 2.588, 21.986], [10.387, 5.56, 15.326], [9.334, 7.154, 16.111], [1.851, 2.461, 17.987], [9.985, 4.34, 21.501], [5.739, 0.765, 17.841], [9.984, 0.839, 21.505], [4.784, 2.592, 23.463], [6.255, 4.265, 18.014], [4.734, 0.842, 21.509], [0.901, 6.088, 21.987], [5.87, 6.018, 19.888], [10.6, 9.569, 19.797], [8.194, 0.466, 18.433], [9.982, 7.84, 21.502], [2.014, 7.84, 21.707], [6.86, 1.7, 15.624], [10.032, 2.591, 23.461], [7.592, 9.589, 23.511], [7.591, 6.084, 23.516], [6.908, 9.502, 17.804], [6.148, 9.588, 21.989], [3.07, 8.16, 17.583], [5.829, 7.705, 17.909], [2.341, 2.589, 23.522], [9.916, 7.733, 19.371], [9.883, 0.972, 19.371], [3.405, 6.163, 19.396], [2.342, 9.589, 23.521], [0.398, 7.413, 17.591], [3.486, 7.838, 23.098], [7.263, 0.838, 21.695], [4.734, 4.346, 21.511], [2.014, 0.838, 21.708], [1.052, 2.896, 15.982], [0.901, 2.588, 21.99], [5.906, 2.515, 19.806], [7.137, 6.136, 18.308], [3.374, 4.339, 17.672], [10.033, 9.585, 23.461], [8.737, 7.835, 23.088], [9.793, 4.489, 19.431], [7.59, 2.586, 23.51], [4.414, 0.76, 19.401], [4.424, 7.967, 19.423], [0.9, 9.588, 21.99], [2.015, 6.202, 17.938], [7.264, 4.338, 21.696], [4.647, 9.911, 15.694], [8.648, 2.845, 19.281], [3.026, 0.697, 17.541], [7.26, 7.836, 21.703], [3.486, 4.338, 23.098], [10.032, 6.086, 23.458], [8.737, 4.336, 23.086], [0.783, 4.395, 17.97], [7.523, 3.957, 14.444], [4.783, 6.089, 23.473], [5.959, 9.526, 19.812], [2.34, 6.089, 23.518], [4.635, 4.27, 19.35], [0.706, 6.162, 19.819], [8.541, 6.116, 19.83], [4.785, 9.591, 23.467], [6.146, 6.086, 21.994], [2.558, 8.325, 14.844], [3.802, 4.78, 15.932], [2.566, 5.112, 13.456], [10.178, 4.122, 16.427], [6.147, 5.719, 13.111], [3.662, 9.892, 12.494], [3.374, 2.538, 19.426], [8.754, 4.463, 11.799], [3.392, 9.613, 19.747], [1.753, 7.786, 12.614], [1.749, 2.194, 13.208], [3.166, 3.37, 13.41], [3.67, 3.119, 15.136], [10.147, 3.156, 10.322], [8.402, 7.999, 17.975], [5.442, 5.34, 15.605], [2.027, 9.444, 13.327], [0.465, 1.084, 17.799], [2.995, 9.659, 16.373], [1.271, 6.587, 14.177], [6.285, 10.549, 14.956], [6.072, 0.221, 13.177], [0.665, 1.665, 14.662], [4.855, 3.101, 12.59]]}, "run_times": ["melt and quench of 2 cells with the learned potential PET-MAD, 64 runs (168 atoms): 1,980 to 5,431 s each on 4 vCPUs (AMD EPYC, Intel Xeon).", "r²SCAN relaxation, 128 runs (168 atoms): 87 to 1,129 s each on 16 vCPUs (AMD EPYC, Intel Xeon).", "HSE06 single point, 4 runs (168 atoms): 411 to 964 s each on 16 vCPUs (AMD EPYC, Intel Xeon)."]}